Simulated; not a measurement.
{"formula": "K2TlAl3F12", "space_group": "R-3m", "property": "spin–orbit splittings at the band edges", "method": {"name": "r²SCAN with spin–orbit coupling", "program": "dft", "known_error": "In our tests on 11 semiconductors with no atom heavier than tellurium, r²SCAN's split-off energies were typically 5% under the measured ones (in Carrier and Wei, arXiv:cond-mat/0403409), while its gaps are usually too narrow, and its spin splittings have had only one test against measurement (Sakano et al., arXiv:1205.3005)."}, "notes": ["The bands, and so the gap, were made self-consistent with spin–orbit coupling, with no atom moved.", "The crystal has an inversion, which with time reversal keeps every level twofold, so no band's spins are split.", "Coordinates of k are in the reciprocal axes of the conventional cell.", "The remaining notes are on the crystal's structure and ground state.", "Without spin–orbit coupling, the gap in r²SCAN of a halide of Tl or Pb is typically about 10% too narrow.", "With spin–orbit coupling a gap in r²SCAN is usually too narrow, so it needn't be nearer the real one than the gap without."], "structure": {"cell": {"a": 7.029, "c": 18.121}, "sites": [["K", "6c", 0, 0, 0.3718], ["Tl", "3a", 0, 0, 0], ["Al", "9d", 0.5, 0, 0.5], ["F", "18h", 0.1255, 0.8745, 0.1521], ["F", "18h", 0.1393, 0.8607, 0.7385]], "relaxed_in": "r²SCAN", "starting_structure": "a calculated one from the Alexandria database"}, "values": {"r²SCAN_gap_without_the_coupling_eV": 6.02, "r²SCAN_gap_with_the_coupling_eV": 5.64, "valence_top_at": "near k = (0.2, 0.4, 1)", "conduction_bottom_at": "zone-boundary point k = (0, 0, 1.5)", "valence_spin_splitting_meV": 0, "valence_spin_splitting_coefficient_α_eV_Å": 0, "conduction_spin_splitting_meV": 0, "conduction_spin_splitting_coefficient_α_eV_Å": 0}, "ground_state": {"method": "r²SCAN", "program": "dft", "energy_above_hull_meV_per_atom": 34, "magnetic_order": "none"}, "notes_on_the_results": {"notes": ["Without the coupling, neither edge is a threefold level that lies clear of the other bands, so no split-off energy is given."]}, "run_times": {"this_property": ["r²SCAN+SOC single point with band energies (18 atoms, 50 k-points, with a search for the band edges over many further k-points): 15 s on 16 vCPUs (Intel Xeon)."]}}